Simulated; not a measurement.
{"formula": "Ba6IrAu2", "space_group": "Pnnm", "property": "plasma frequency and Fermi velocity", "method": {"name": "r²SCAN", "program": "The DFT code and BoltzTraP2 26.3.1", "known_error": "In our tests on 28 metals, its plasma frequencies missed the measured ones by 13% in the median and were mostly too high, most of all in the magnets Fe and FeSn, at 1.7 and 2.6 times the measured."}, "notes": ["BoltzTraP2 interpolated the bands from 2100 irreducible k-points. The sums over the Fermi surface are at 300 K, without spin–orbit coupling. The plasma frequency is Drude's, unscreened. All electrons are taken to have one mean free path λ, which isn't calculated. Correlations that make electrons heavier are left out."], "structure": {"cell": {"a": 7.648, "b": 8.08, "c": 13.646}, "sites": [["Ba", "4g", 0.2191, 0.3147, 0], ["Ba", "8h", 0.2295, 0.8426, 0.158], ["Ir", "2a", 0, 0, 0], ["Au", "4f", 0, 0.5, 0.1774]], "relaxed_in": "r²SCAN", "starting_structure": "a calculated one from the Alexandria database"}, "values": {"plasma_frequency_eV": 1.87, "rms_fermi_velocity_1e5_m_per_s": 3.41, "resistivity_times_mean_free_path_1e-16_ohm_m2": 51.6, "lowest_plasma_frequency_eV": 1.74, "highest_plasma_frequency_eV": 2.01, "resistivity_times_mean_free_path_along_best_axis_1e-16_ohm_m2": 47.2, "resistivity_times_mean_free_path_along_worst_axis_1e-16_ohm_m2": 59.3}, "ground_state": {"method": "r²SCAN", "program": "dft", "energy_above_hull_meV_per_atom": 0, "magnetic_order": "none"}, "notes_on_the_results": {"notes": ["The plasma frequency is 2.01 eV along c, 1.85 along b and 1.74 along a, with a root mean square of 1.87. On their own k-mesh, these sums have 0.54 states per eV and atom at the Fermi level.", "The resistivity times λ is 47.2 × 10⁻¹⁶ Ω m² along c, 49.7 along a and 59.3 along b, with a harmonic mean of 51.6."]}, "run_times": {"this_property": ["r²SCAN single point with band energies, 13 runs (18 atoms, 75 k-points): from 33 s (bands at 24 k-points) to 5.3 min (bands at 840 k-points) on 16 vCPUs (Intel Xeon), summing to 29 min.", "BoltzTraP2, band interpolation and Boltzmann transport, 6 runs (18 atoms, 10 bands): from 2 s (24 irreducible k-points) to 22 s (2,100 irreducible k-points) on 4 vCPUs, summing to 39 s.", "Together these used 7.7 vCPU-hours."]}}